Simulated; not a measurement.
{"formula": "Y3Cu4Sn4", "space_group": "Immm", "property": "electric field gradients and quadrupole couplings", "method": {"name": "r²SCAN", "program": "dft", "known_error": "In our tests on 74 crystals, 83 quadrupole couplings of various elements lay typically 10% from the measured ones, and within 25% four times in five, though small ones can be far off."}, "notes": ["The gradients are for atoms at rest. Vzz is the tensor's principal value of largest size. A coupling is the size of eQVzz/h, for the isotope's tabulated quadrupole moment Q (Stone, IAEA, INDC(NDS)-0833, 2021). A site's number counts its element's sites in the structure's order.", "Spin–orbit coupling is left out, which can move the gradients at and beside Sn. In our tests it moved some heavy elements' by next to nothing, and Bi's in Bi₂Se₃ by over half."], "caution": "Some of these results are doubtful; see the notes after them.", "values": {"sites": {"Y1": {"Vzz_1e21_V_per_m2": -3.48, "asymmetry": 0.28}, "Y2": {"Vzz_1e21_V_per_m2": 2.45, "asymmetry": 0.44}, "Cu": {"Vzz_1e21_V_per_m2": -1.82, "asymmetry": 0.69, "Vzz_axis": "at 15° to its shortest bond (to Cu)", "isotope": "63Cu", "quadrupole_coupling_size_MHz": 9.68, "highest_NQR_line_MHz": 5.21}, "Sn1": {"Vzz_1e21_V_per_m2": 10.7, "asymmetry": 0.45}, "Sn2": {"Vzz_1e21_V_per_m2": 10.9, "asymmetry": 0.57}}}, "structure": {"cell": {"a": 4.453, "b": 6.933, "c": 14.659}, "sites": [["Y", "2a", 0, 0, 0], ["Y", "4j", 0.5, 0, 0.3684], ["Cu", "8l", 0, 0.3139, 0.3296], ["Sn", "4h", 0, 0.2024, 0.5], ["Sn", "4i", 0, 0, 0.2166]], "relaxed_in": "r²SCAN", "starting_structure": "a calculated one from the Materials Project"}, "ground_state": {"method": "r²SCAN", "program": "dft", "energy_above_hull_meV_per_atom": 0, "magnetic_order": "none"}, "notes_on_the_results": {"notes": ["By Löwdin's projections, Cu's d orbitals hold 9.75 electrons, and dxy + dx²−y² − (dxz + dyz)/2 − dz² is +0.01, with z along the axis of Vzz. These counts move charge from anions to cations, so they compare only between sites with like neighbours, and to about 0.03 electron. A positive imbalance makes Vzz more positive, but uneven p orbitals, which aren't counted, often outweigh it.", "At Y1, Y2, Sn1 and Sn2, a coarser mesh of k-points may change the gradient by up to a quarter, or by 0.04 × 10²¹ V/m² where it is small."]}, "run_times": {"this_property": ["r²SCAN single point with electric field gradients, 2 runs (11 atoms): 6 s (432 k-points) and 11 s (960 k-points) on 16 vCPUs (AMD EPYC).", "r²SCAN single point (11 atoms, 432 k-points): 14 s on 16 vCPUs (Intel Xeon).", "Together these used 8.3 vCPU-minutes."]}}